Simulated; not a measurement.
{"formula": "NaZr2TiF11", "space_group": "C2/m", "property": "magnetic ground state among collinear orders", "method": {"name": "r²SCAN+U (U = 1.4 eV on Ti)", "program": "dft", "known_error": "On oxides and halides with a U in our tests, it told rightly whether a magnet has a net moment or is an antiferromagnet in 158 of 184, missed measured ordered moments by 0.3 μB on average, and gave an order to 10 of 11 that really have none. Its competing phases and elements may have used one too. Put on one zero, their energies agreed within 0.13 meV per atom in nine of ten, but about one magnetic run in fifty ended in another state."}, "notes": ["The moments are spins alone, and a site's is that within a sphere whose radius is about 0.4 of its atom's shortest bond.", "In our tests on five chlorides and bromides, the gap in r²SCAN with a U was up to 1.5 eV too narrow. We have tested no fluoride, whose gap may be several eV too narrow."], "caution": "Some of these results are doubtful; see the notes after them.", "values": {"magnetic_order": "ferromagnetic", "kind_of_order_is_decided_in_this_method": false, "net_moment_μB_per_formula_unit": 2.0, "magnetisation_T": 0.11, "site_moments_μB": {"Ti": 1.38}, "list_of_orders": [{"order": "spins opposed in half of the Ti–Ti pairs at 5.74 Å and all at 7.86 Å", "energy_meV_per_magnetic_atom": -0.2}, {"order": "spins opposed in half of the Ti–Ti pairs at 5.74 Å and none at 7.86 Å", "energy_meV_per_magnetic_atom": -0.1}, {"order": "spins opposed in none of the Ti–Ti pairs at 5.74 Å and all at 7.86 Å", "energy_meV_per_magnetic_atom": 0.0}, {"order": "parallel spins", "energy_meV_per_magnetic_atom": 0}, {"order": "spins opposed in all of the Ti–Ti pairs at 5.74 Å and all at 7.86 Å", "energy_meV_per_magnetic_atom": 0.2}]}, "structure": {"cell": {"a": 9.239, "b": 6.81, "c": 7.855, "beta": 116.3}, "sites": [["Na", "2a", 0, 0, 0], ["Zr", "4i", 0.4984, 0, 0.7679], ["Ti", "2c", 0, 0, 0.5], ["F", "2d", 0, 0.5, 0.5], ["F", "4g", 0, 0.3304, 0], ["F", "4i", 0.2531, 0, 0.6478], ["F", "4i", 0.2652, 0, 0.1075], ["F", "8j", 0.0122, 0.2087, 0.3037]], "relaxed_in": "r²SCAN+U (U = 1.4 eV on Ti)", "starting_structure": "a calculated one from the Materials Project"}, "ground_state": {"method": "r²SCAN+U", "program": "dft", "energy_above_hull_meV_per_atom": 12}, "notes_on_the_results": {"notes": ["By their coarse meshes of k-points, the list's energies can be several meV off.", "The lowest orders that were compared lie within 1 meV per magnetic atom of each other, so in this method the crystal would order only below about 10 K, if at all, unless other pairs of spins couple more strongly.", "The magnetic order is undecided, since the lowest states are too close to rank with confidence. One of them has opposed spins and no net moment, and the values are for another.", "No state is clearly lower than this one, of those found from seven collinear starts. The list's distances and energies, per Ti, are from rougher runs with fewer k-points, on the structure relaxed from parallel spins. With the full k-points, and relaxed only where that promised a gain, the best other state lies 0.2 meV per Ti lower. That is so slight that parallel spins are shown by convention. The gap depends on the order: in r²SCAN+U and on the same k-points, another state, with opposed spins and no net moment, has a gap that is 0.08 eV wider. The list leaves out further states, from +0.3 up.", "The electrons with a U may settle in several states, and this is the lowest that a search found in this cell."]}}